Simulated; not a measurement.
{"formula": "Cs2LiCrH6", "space_group": "P-3m1", "property": "relaxed structure and formation energy", "method": {"name": "r²SCAN", "program": "dft", "known_error": "On compounds other than oxides and halides in our tests, it missed measured formation enthalpies by 0.06 eV per atom and volumes by 1.6% on average. Its competing phases and elements may have used any of our builds. Put on one zero, their energies agreed within 0.13 meV per atom in nine of ten, but about one magnetic run in fifty ended in another state."}, "notes": ["A learned potential took the relaxation's first steps, and DFT finished it. No distortion of lower symmetry was looked for, except any that an order of spins or orbitals brings, so the crystal may be unstable against one.", "The hull is built from a list of measured and predicted phases of these elements, in the same method. Most of those were relaxed by a learned potential and then loosely by DFT, which in a few left the potential's cell as it was.", "In our tests the cohesive energies of 22 transition metals missed by 0.4 eV per atom on average, and a compound carries its elements' errors in proportion.", "The formation energy leaves out zero-point energy, which matters with so much hydrogen.", "The formation energy is relative to bcc Cs, bcc Li, antiferromagnetic bcc Cr and H₂ molecules.", "Our list of phases has no other structure of this formula, so none was compared.", "Its gap is called direct or indirect in the zone of the magnetic cell, which is twice as large as the crystal's primitive cell and folds its bands.", "r²SCAN can choose the wrong magnetic order, or give one to a crystal that really has none."], "caution": "Some of these results are doubtful; see the notes after them.", "structure": {"cell": {"a": 6.257, "c": 5.012}, "sites": [["Cs", "2d", "1/3", "2/3", 0.2352], ["Li", "1a", 0, 0, 0], ["Cr", "1b", 0, 0, 0.5], ["H", "6i", 0.1274, 0.8726, 0.7139]], "relaxed_in": "r²SCAN", "before_relaxation": {"source": "a guess, made by putting other elements into another crystal's structure, and relaxing or resizing it with learned potentials", "space_group": "P-3m1", "cell": {"a": 6.3, "c": 5.063}, "sites": [["Cs", "2d", "1/3", "2/3", 0.2446], ["Li", "1a", 0, 0, 0], ["Cr", "1b", 0, 0, 0.5], ["H", "6i", 0.1259, 0.8741, 0.7112]]}}, "values": {"formation_energy_eV_per_atom": -0.348, "energy_above_hull_meV_per_atom": 0, "cohesive_energy_eV_per_atom": 2.39, "band_gap_eV": 3.34, "gap_is_direct": true, "least_direct_gap_eV": 3.34, "density_g_per_cm3": 3.23, "volume_Å3_per_atom": 16.99, "magnetic_order": "antiferromagnetic", "kind_of_order_is_decided_in_this_method": true, "net_moment_μB_per_formula_unit": 0.0, "dimensions_of_bonding": 3, "is_polar": false, "nearest_neighbours_Å": {"Cr–H": 1.75, "Li–H": 1.99, "Cs–H": 3.17}, "neighbours": {"Cs": "12 H (6 at 3.17, 3 at 3.28 and 3 at 3.44 Å) [distorted CsH₁₂ anticuboctahedron]", "Li": "6 H at 1.99 Å", "Cr": "6 H at 1.75 Å [CrH₆ octahedron, angles 86 to 94°]", "H": "1 Cr at 1.75 Å, 1 Li at 1.99 Å and 4 Cs (2 at 3.17, 1 at 3.28 and 1 at 3.44 Å)"}, "shortest_distances_of_other_pairs_Å": {"Li–Cr": 2.51, "Cs–Li": 3.8, "Cs–Cr": 3.85}, "lowest_mixture_of_other_formulas": [{"formula": "Cs3CrH6", "space_group": "Fm-3m", "share_of_atoms": 0.667, "formation_energy_eV_per_atom": -0.284, "structure_is_from": "Alexandria"}, {"formula": "Li3CrH6", "space_group": "R-3", "share_of_atoms": 0.333, "formation_energy_eV_per_atom": -0.331, "structure_is_from": "our own calculations"}], "energy_above_that_mixture_meV_per_atom": -49}, "notes_on_the_results": {"notes": ["The lowest orders that were compared lie within 1 meV per magnetic atom of each other, so in this method the crystal would order only below about 10 K, if at all, unless other pairs of spins couple more strongly.", "Through its 6 H, Li shares faces with 2 Cr. Through its 6 H, Cr shares faces with 2 Li. That count leaves out Cs.", "The relaxed crystal is itself among the listed phases, one built by analogy with a form of Cs₂LiCrCl₆.", "Without a U, the gap in r²SCAN of a compound with moments on an open d shell can be several times too narrow."]}, "run_times": {"relaxation_and_ground_state": ["The learned potential PET-OMat, first guess at the structure, which DFT may not use (10 atoms): 14 s on 4 vCPUs (AMD EPYC).", "r²SCAN single point, 8 runs: from 5 s (10 atoms, 48 k-points, light settings) to 15 s (10 atoms, 288 k-points, spin-polarised) on 4 vCPUs, summing to 70 s.", "r²SCAN single point (20 atoms, 144 k-points, spin-polarised): 12 s on 16 vCPUs (AMD EPYC).", "r²SCAN relaxation (10 atoms, 80 k-points, spin-polarised, 4 steps): 11 s on 4 vCPUs (Intel Xeon).", "r²SCAN single point with band energies, 2 runs (20 atoms, 144 k-points, spin-polarised): 13 s (bands at 32 k-points) and 18 s (bands at 65 k-points) on 16 vCPUs (AMD EPYC).", "Together these used 18 vCPU-minutes."]}}